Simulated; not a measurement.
{"formula": "MgCd2TeO6", "space_group": "P2_1/c", "property": "refractive index and optical absorption", "method": {"name": "r²SCAN by independent particles, moved to HSE06's gap, without excitons, local fields, phonons or spin–orbit coupling", "program": "dft", "known_error": "In our tests on 54 crystals with direct gaps over 1.2 eV, it missed the refractive index measured below the gap by 3% on average, while Abbe numbers were about a quarter too high, and absorption near the edge was often only half the measured."}, "notes": ["If p, d or f levels of Te form a band edge, spin–orbit coupling mixes them, which can brighten a weak or forbidden transition, though not one that parity forbids, and can shrink the spread between polarisations.", "The onsets share the error of HSE06's gap. In our tests on 31 oxides and halides of Zn, Cd, Ga, In, Ge, Sn or Sb, HSE06's gap was nearly always narrower than the measured one, by 0.55 eV on average.", "The remaining notes are on the crystal's structure and ground state.", "The gap of an oxide of Zn, Cd, In or tetravalent Sn in r²SCAN is often half the real one."], "values": {"refractive_index_at_long_wavelengths": 1.95, "electronic_permittivity": 3.8, "refractive_index_at_589_nm": 1.99, "refractive_index_at_589_nm_by_polarisation": {"at 14° from c": 1.98, "along b": 1.98, "at 21° from a": 1.99}, "birefringence_at_long_wavelengths": 0.011, "birefringence_at_589_nm": 0.011, "abbe_number": 35, "onset_of_direct_absorption_at_1_per_μm_eV": 4.18, "onset_above_band_gap_eV": 0.83, "onset_of_direct_absorption_at_10_per_μm_eV": 4.73, "direct_absorption_at_589_nm_per_μm": 0, "efficiency_of_an_ideal_solar_cell_0.5_μm_thick_by_direct_absorption_percent": 0.1}, "structure": {"cell": {"a": 5.383, "b": 5.5, "c": 9.427, "beta": 124.62}, "sites": [["Mg", "2a", 0, 0, 0], ["Cd", "4e", 0.2347, 0.0443, 0.7473], ["Te", "2d", 0.5, 0, 0.5], ["O", "4e", 0.1609, 0.1948, 0.4492], ["O", "4e", 0.2524, 0.7137, 0.4402], ["O", "4e", 0.367, 0.0424, 0.2624]], "relaxed_in": "r²SCAN", "starting_structure": "a calculated one from the Alexandria database"}, "ground_state": {"method": "r²SCAN", "program": "dft", "energy_above_hull_meV_per_atom": 0, "magnetic_order": "none"}, "notes_on_the_results": {"notes": ["Every transition is moved up by 1.02 eV, which makes the least direct gap 3.35 eV, as in HSE06. That is also its band gap.", "The transition across r²SCAN's least direct gap, at Γ, is forbidden or nearly so: its Kane energy 2|p|²/m is under 0.01 eV. The first transition at that point whose mean Kane energy is 1 eV or more lies 0.82 eV higher.", "Direct absorption that is under 1 per μm, but can still matter in a thick piece, begins at the least direct gap of 3.35 eV.", "Some polarisation reaches 1 per μm at 4.16 eV, and at 4.29 eV all of them do, a spread of 0.14 eV. The first polarisation lies nearly perpendicular to the ab plane and the last at 4° from a, 81° apart.", "Up to 10 eV, the mean ε₂, smoothed by 0.1 eV, has peaks of 2.2 at 6.4 eV and 2.3 at 7.8 eV."]}, "run_times": {"this_property": ["HSE06 single point with band energies (20 atoms, 54 k-points, bands at 6 k-points): 30 s on 16 vCPUs (Intel Xeon).", "r²SCAN single point with independent-particle optics (20 atoms, 72 k-points, 36-point k-mesh for the optics, 156 bands, k·p interpolation between the k-points): 1.9 min on 4 vCPUs (Intel Xeon).", "r²SCAN single point with independent-particle optics (20 atoms, 72 k-points, 1 k-point for the optics, 28 empty bands): 42 s on 4 vCPUs (Intel Xeon).", "Together these used 18 vCPU-minutes."]}}